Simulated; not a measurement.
{"formula": "MnRh5Zn6", "space_group": "Immm", "property": "relaxed structure and formation energy", "method": {"name": "r²SCAN", "program": "dft", "known_error": "On magnetic metals in our tests, it missed measured formation enthalpies by 0.08 eV per atom and volumes by 2% on average. Its competing phases and elements may have used any of our builds. Put on one zero, their energies agreed within 0.13 meV per atom in nine of ten, but about one magnetic run in fifty ended in another state."}, "notes": ["A learned potential took the relaxation's first steps, and DFT finished it. No distortion of lower symmetry was looked for, except any that an order of spins or orbitals brings, so the crystal may be unstable against one.", "The hull is built from a list of measured and predicted phases of these elements, in the same method. Most of those were relaxed by a learned potential and then loosely by DFT, which in a few left the potential's cell as it was.", "In our tests the cohesive energies of 22 transition metals missed by 0.4 eV per atom on average, and a compound carries its elements' errors in proportion.", "The states at the Fermi level are averaged over about 0.1 eV.", "A label such as Rh1 counts that element's sites, in the structure's order.", "The formation energy is relative to antiferromagnetic δ-Mn (lower in r²SCAN than its usual form), fcc Rh and hcp Zn.", "Our list of phases has no other structure of this formula, so none was compared.", "r²SCAN can give a metal moments that are too large, or that the real one lacks, and can choose the wrong order."], "values": {"formation_energy_eV_per_atom": -0.454, "energy_above_hull_meV_per_atom": 0, "cohesive_energy_eV_per_atom": 3.73, "band_gap_eV": 0.0, "states_at_fermi_level_per_eV_per_atom": 0.28, "unenhanced_sommerfeld_coefficient_mJ_per_K2_per_mol_of_atoms": 0.67, "density_g_per_cm3": 9.89, "volume_Å3_per_atom": 13.46, "magnetic_order": "antiferromagnetic", "kind_of_order_is_decided_in_this_method": true, "net_moment_μB_per_formula_unit": 0.0, "dimensions_of_bonding": 3, "is_polar": false, "nearest_neighbours_Å": {"Rh–Zn": 2.53, "Mn–Zn": 2.66}, "neighbours": {"Mn": "8 Zn (4 at 2.66 and 4 at 2.69 Å) and 6 Rh (4 at 2.87 and 2 at 3.02 Å)", "Rh1": "8 Zn (4 at 2.53 and 4 at 2.63 Å), 4 Rh at 2.99 Å and 2 Mn at 3.02 Å", "Rh2": "8 Zn (2 at 2.55, 2 at 2.56 and 4 at 2.57 Å) and 6 Rh (2 at 2.99, 2 at 3.03 and 2 at 3.09 Å)", "Rh3": "8 Zn (2 at 2.54, 4 at 2.63 and 2 at 2.64 Å), 2 Mn at 2.87 Å and 4 Rh (2 at 3.03 and 2 at 3.09 Å)", "Zn1": "6 Rh (2 at 2.53, 2 at 2.54 and 2 at 2.55 Å), 2 Mn at 2.66 Å and 5 Zn (1 at 2.81 and 4 at 3.04 Å)", "Zn2": "7 Rh at 2.56 to 2.64 Å, 1 Mn at 2.69 Å and 6 Zn at 2.88 to 3.12 Å"}, "lowest_mixture_of_other_formulas": [{"formula": "RhZn2", "space_group": "Cmcm", "share_of_atoms": 0.375, "formation_energy_eV_per_atom": -0.428, "structure_is_from": "Alexandria"}, {"formula": "MnRh2Zn", "space_group": "Fm-3m", "share_of_atoms": 0.333, "formation_energy_eV_per_atom": -0.461, "structure_is_from": "the Materials Project"}, {"formula": "Rh3Zn4", "space_group": "R-3", "share_of_atoms": 0.292, "formation_energy_eV_per_atom": -0.451, "structure_is_from": "Alexandria"}], "energy_above_that_mixture_meV_per_atom": -8}, "structure": {"cell": {"a": 4.217, "b": 6.047, "c": 12.669}, "sites": [["Mn", "2a", 0, 0, 0], ["Rh", "2d", 0.5, 0, 0.5], ["Rh", "4i", 0, 0, 0.3323], ["Rh", "4j", 0.5, 0, 0.1542], ["Zn", "4h", 0, 0.2327, 0.5], ["Zn", "8l", 0, 0.2583, 0.1724]], "relaxed_in": "r²SCAN", "before_relaxation": {"source": "a calculated one from the Alexandria database", "space_group": "Immm", "cell": {"a": 4.256, "b": 6.117, "c": 12.831}, "sites": [["Mn", "2a", 0, 0, 0], ["Rh", "2d", 0.5, 0, 0.5], ["Rh", "4i", 0, 0, 0.3328], ["Rh", "4j", 0.5, 0, 0.1548], ["Zn", "4h", 0, 0.2352, 0.5], ["Zn", "8l", 0, 0.2566, 0.1717]]}}, "notes_on_the_results": {"notes": ["The relaxed crystal is itself among the listed phases, one from Alexandria."]}, "run_times": {"relaxation_and_ground_state": ["The learned potential PET-OMat, first guess at the structure, which DFT may not use (12 atoms): 8 s on 4 vCPUs (Intel Xeon).", "r²SCAN single point (12 atoms, 72 k-points, spin-polarised): 14 s on 4 vCPUs (AMD EPYC).", "r²SCAN single point, 10 runs (spin-polarised): from 8 s (12 atoms, 320 k-points, light settings) to 49 s (24 atoms, 256 k-points) on 16 vCPUs (AMD EPYC), summing to 3.5 min.", "r²SCAN relaxation, 2 runs (spin-polarised): 20 s (12 atoms, 240 k-points, 5 steps) and 77 s (24 atoms, 256 k-points, 4 steps) on 16 vCPUs (AMD EPYC).", "r²SCAN single point with band energies (24 atoms, 256 k-points, bands at 241 k-points, spin-polarised): 1.9 min on 16 vCPUs (AMD EPYC).", "Together these used 1.9 vCPU-hours."]}}